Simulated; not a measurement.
{"formula": "C16H10F4O2S2", "space_group": "C2/c", "property": "band gap", "method": {"name": "HSE06, without phonons or spin–orbit coupling, but for the values that name the coupling", "program": "dft", "known_error": ""}, "values": {"band_gap_eV": 3.52, "gap_type": "direct", "valence_top_at": "Γ", "conduction_bottom_at": "Γ", "least_direct_gap_eV": 3.52, "band_gap_with_spin_orbit_eV": 3.52}, "structure": {"cell": {"a": 20.753, "b": 7.914, "c": 9.672, "beta": 111.42}, "sites": [["C", "8f", 0.0328, 0.1192, 0.3028], ["C", "8f", 0.0354, 0.0703, 0.8154], ["C", "8f", 0.064, 0.4597, 0.172], ["C", "8f", 0.0875, 0.235, 0.3791], ["C", "8f", 0.1006, 0.388, 0.3222], ["C", "8f", 0.1393, 0.1941, 0.5176], ["C", "8f", 0.1899, 0.3157, 0.5672], ["C", "8f", 0.2506, 0.3103, 0.7012], ["H", "8f", 0.0083, 0.4702, 0.1457], ["H", "8f", 0.0708, 0.3751, 0.0891], ["H", "8f", 0.0838, 0.4161, 0.66], ["H", "8f", 0.1404, 0.0797, 0.58], ["H", "8f", 0.2472, 0.3007, 0.2276], ["O", "8f", 0.2033, 0.0837, 0.2649], ["S", "8f", 0.1747, 0.4803, 0.4412], ["F", "8f", 0.0327, 0.1359, 0.9437], ["F", "8f", 0.0882, 0.1509, 0.7922]], "relaxed_in": "r²SCAN+rVV10", "starting_structure": "a measured one from the Crystallography Open Database"}, "ground_state": {"method": "r²SCAN+rVV10", "program": "dft", "energy_above_hull_meV_per_atom": 312, "band_gap_eV": 2.81, "magnetic_order": "none"}, "notes_on_the_results": {"notes": ["Spin–orbit coupling doesn't change the gap in r²SCAN on this structure, and so is taken not to change HSE06's.", "The remaining notes are on the crystal's structure and ground state.", "Its volume ends 6% smaller than in the measured structure from which it began. The calculation leaves out thermal and zero-point expansion."]}, "run_times": {"this_property": ["HSE06 single point with band energies (68 atoms, 15 k-points, bands at 6 k-points): 76 s on 32 vCPUs (Intel Xeon).", "r²SCAN single point, 2 runs (68 atoms): 13 s (15 k-points) and 28 s (60 k-points) on 16 vCPUs (Intel Xeon).", "r²SCAN single point with band energies, 2 runs (68 atoms, 15 k-points): 23 s (bands at 22 k-points) and 69 s (bands at 51 k-points) on 16 vCPUs (Intel Xeon).", "r²SCAN+SOC single point with band energies (68 atoms, 15 k-points, with a search for the band edges over many further k-points): 20 s on 16 vCPUs (AMD EPYC).", "Together these used 81 vCPU-minutes.", "Of these, the runs added for a study of the band edges with spin–orbit coupling (methods run: r²SCAN, r²SCAN+SOC) used 41 vCPU-minutes.", "A calculation may also rest on runs that weren't added for it."]}}